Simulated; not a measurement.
{"formula": "Sn6P2TeSe3", "space_group": "C2/m", "property": "electric field gradients and quadrupole couplings", "method": {"name": "r²SCAN+rVV10", "program": "dft", "known_error": "In our tests on 74 crystals, 83 quadrupole couplings of various elements lay typically 10% from the measured ones, and within 25% four times in five, though small ones can be far off."}, "notes": ["Spin–orbit coupling is left out, which can move the gradients at and beside Sn and Te. In our tests it moved some heavy elements' by next to nothing, and Bi's in Bi₂Se₃ by over half."], "caution": "Some of these results are doubtful; see the notes after them.", "structure": {"cell": {"a": 18.217, "b": 4.131, "c": 8.362, "beta": 103.44}, "sites": [["Sn", "4i", 0.1752, 0, 0.1044], ["Sn", "4i", 0.1754, 0, 0.5717], ["Sn", "4i", 0.4903, 0, 0.7315], ["P", "4i", 0.3318, 0, 0.6642], ["Te", "2a", 0, 0, 0], ["Se", "2c", 0, 0, 0.5], ["Se", "4i", 0.335, 0, 0.167]], "relaxed_in": "r²SCAN+rVV10", "starting_structure": "a calculated one from the Alexandria database"}, "values": {"sites": null}, "ground_state": {"method": "r²SCAN+rVV10", "program": "dft", "energy_above_hull_meV_per_atom": 83, "magnetic_order": "none"}, "notes_on_the_results": {"notes": ["The gradients are for atoms at rest. Vzz is the tensor's principal value of largest size, in 10²¹ V/m², and η its asymmetry. A site's number counts its element's sites in the structure's order. None is given as a value, since a gradient at P didn't settle.", "The gradient at P didn't settle, since its Vzz of about −0.48 changes by 0.37 on a coarser mesh of k-points.", "Vzz at other sites: Sn1 +1.08, Sn2 +2.26, Sn3 −0.75, Te +8.39, Se1 −9.37, Se2 −3.42. Vzz at Sn3 is unsure, since it changes much with the k-points.", "At another element's site that isn't called unsure, a coarser mesh of k-points may change the gradient by up to a quarter, or by 0.04 × 10²¹ V/m² where it is small."]}, "run_times": {"this_property": ["r²SCAN+rVV10 single point with electric field gradients, 2 runs (12 atoms): 18 s (288 k-points) and 32 s (648 k-points) on 16 vCPUs (Intel Xeon)."]}}